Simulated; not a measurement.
{"series": "Reduction of W(V) with 1 × L, at a net charge of 0, to W(IV), with a proton for each electron", "what_changes": "the ligand L", "about": "These values are gathered from the members' own records, and the series may have further members that aren't given here. A pair of members is compared in the methods that have both. The methods disagree on it if two put it in opposite orders, each by more than any stated margin, and it's otherwise too close to tell if one is within that margin. Signs are counted likewise. A percentage is null where the mean size is within the margin. Agreement between methods doesn't show that they're right.", "quantities": [{"quantity": "standard potential against the hydrogen electrode, in V, with 12 outer waters", "methods_and_checks": ["Single points in def2-TZVPD and SMD water, with any CCSD(T) in a local approximation (DLPNO) and near its basis limit, on B3LYP-D4's structures and vibrations of the lowest forms that a learned potential proposed, at 25 °C. Any CCSD(T) has ωB97M-V's outer waters. All methods share their arrangements, which scatter by about 6 kJ/mol a solute, so small differences between members may be chance. Against 76 potentials that were measured, or follow from measured constants, ωB97M-V's values with 12 outer waters were 0.20 V off on average (34% of their mean size), with a mean error of +0.12. The other methods' average misses were: PBE0-D3(BJ) 0.19, r²SCAN-D4 0.31, CCSD(T) 0.08 (on 12). Between like-charged cases that differ only in the ion or the ligand, the 104 changes were off by 35% of their measured mean size, and 96% of the 83 of 0.2 V or more had the right sign. Within one oxidation state, the 46 changes were off by 14% of their measured mean size, and 100% of the 35 of 0.2 V or more had the right sign. The check of ωB97M-V, whose marks were 0.3 V, 50% and 85%, was passed."], "members": [{"member": "chloride", "note": "[WOCl(OH)₂(H₂O)₂] + H⁺ + e⁻ ⇌ [WCl(OH)₃(H₂O)₂].", "ωB97M-V": -0.55, "PBE0-D3(BJ)": -0.6, "r²SCAN-D4": -0.81}, {"member": "fluoride", "note": "[WOF(OH)₂(H₂O)₂] + H⁺ + e⁻ ⇌ [WF(OH)₃(H₂O)₂].", "ωB97M-V": -0.93, "PBE0-D3(BJ)": -0.96, "r²SCAN-D4": -1.2}], "agreement": {"margin": 0.05, "all methods": {"on_each_member's_sign": {"agree": 2, "disagree": 0}, "on_each_pair's_order": {"agree": 1, "disagree": 0}}, "PBE0-D3(BJ) against ωB97M-V": {"on_each_member's_sign": {"agree": 2, "disagree": 0}, "on_each_pair's_order": {"agree": 1, "disagree": 0}, "mean_difference": -0.04, "mean_absolute_difference_as_percent_of_the_mean_size": 5.4, "mean_absolute_difference_in_changes_between_members_as_percent_of_their_mean_size": 5.3}, "r²SCAN-D4 against ωB97M-V": {"on_each_member's_sign": {"agree": 2, "disagree": 0}, "on_each_pair's_order": {"agree": 1, "disagree": 0}, "mean_difference": -0.265, "mean_absolute_difference_as_percent_of_the_mean_size": 35.8, "mean_absolute_difference_in_changes_between_members_as_percent_of_their_mean_size": 2.6}}}, {"quantity": "standard potential against the hydrogen electrode, in V, with no outer waters", "methods_and_checks": ["Single points in def2-TZVPD and SMD water, with any CCSD(T) in a local approximation (DLPNO) and near its basis limit, on B3LYP-D4's structures and vibrations of the lowest forms that a learned potential proposed, at 25 °C. Each species' form was chosen by ωB97M-V, allowing for outer waters, and so needn't be its lowest without them, or in another method. Against 76 potentials that were measured, or follow from measured constants, ωB97M-V's values with no outer waters were 0.47 V off on average (83% of their mean size), with a mean error of +0.43. The other methods' average misses were: PBE0-D3(BJ) 0.36, r²SCAN-D4 0.27, LC-ωPBE-D3(BJ) 0.44, CCSD(T) 0.29 (on 12). Between like-charged cases that differ only in the ion or the ligand, the 104 changes were off by 29% of their measured mean size, and 99% of the 83 of 0.2 V or more had the right sign. Within one oxidation state, the 46 changes were off by 18% of their measured mean size, and 100% of the 35 of 0.2 V or more had the right sign. The check of ωB97M-V, whose marks were 0.3 V, 50% and 85%, was missed."], "members": [{"member": "chloride", "note": "[WOCl(OH)₂(H₂O)₂] + H⁺ + e⁻ ⇌ [WCl(OH)₃(H₂O)₂].", "ωB97M-V": -0.57, "PBE0-D3(BJ)": -0.64, "r²SCAN-D4": -0.86, "LC-ωPBE-D3(BJ)": -0.51}, {"member": "fluoride", "note": "[WOF(OH)₂(H₂O)₂] + H⁺ + e⁻ ⇌ [WF(OH)₃(H₂O)₂].", "ωB97M-V": -0.87, "PBE0-D3(BJ)": -0.93, "r²SCAN-D4": -1.15, "LC-ωPBE-D3(BJ)": -0.81}], "agreement": {"margin": 0.05, "all methods": {"on_each_member's_sign": {"agree": 2, "disagree": 0}, "on_each_pair's_order": {"agree": 1, "disagree": 0}}, "PBE0-D3(BJ) against ωB97M-V": {"on_each_member's_sign": {"agree": 2, "disagree": 0}, "on_each_pair's_order": {"agree": 1, "disagree": 0}, "mean_difference": -0.065, "mean_absolute_difference_as_percent_of_the_mean_size": 9.0, "mean_absolute_difference_in_changes_between_members_as_percent_of_their_mean_size": 3.3}, "r²SCAN-D4 against ωB97M-V": {"on_each_member's_sign": {"agree": 2, "disagree": 0}, "on_each_pair's_order": {"agree": 1, "disagree": 0}, "mean_difference": -0.285, "mean_absolute_difference_as_percent_of_the_mean_size": 39.6, "mean_absolute_difference_in_changes_between_members_as_percent_of_their_mean_size": 3.3}, "LC-ωPBE-D3(BJ) against ωB97M-V": {"on_each_member's_sign": {"agree": 2, "disagree": 0}, "on_each_pair's_order": {"agree": 1, "disagree": 0}, "mean_difference": 0.06, "mean_absolute_difference_as_percent_of_the_mean_size": 8.3, "mean_absolute_difference_in_changes_between_members_as_percent_of_their_mean_size": 0.0}}}]}